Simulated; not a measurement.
{"material": "amorphous SiO₂/largely crystalline HfO₂ with an oxide layer of 50% Ge and 50% In", "family": "dipole layers between amorphous silica and largely crystalline hafnia", "design": {"dopant": "In", "codopant": "Ge", "share": 50}, "added_cations_1e14_per_cm2": {"Ge": 3.63, "In": 3.63}, "method": "Learned potentials made this structure. NEP89 quenched the two films, and PET-MAD relaxed them, and then, with every mass set to 25 u, melted the middle of the stack at 5000 K, held it at 3200 K for 4.5 ps, cooled it to 1400 K in 9 ps and then to 100 K, and relaxed it. r²SCAN at 500 eV (PAW, Γ point, dipole correction) then relaxed it for up to 12 steps, towards 0.12 eV/Å. Atoms tagged 0 stayed where the potentials put them, and those tagged 2 moved as one body. The undoped stacks' and crystalline oxides' values were calculated beforehand in the DFT code, with the same PAW files. A threshold shift is the vacuum step of a blank, which is the same stack with a layer of HfO₂, less this stack's.", "check_against_measurements": "This method missed its check: for six elements, differences between mean shifts were 0.32 V off, where 0.25 was allowed and predicting no change gives 0.44. That supports a large change's direction, and not its size. The other quantities are unchecked. No measured shift was compared for Ge. No measured shift was compared for In.", "limits": "There is no silicon channel, gate metal or fixed charge, and the layer was put at the interface by hand. The potentials have no explicit long-range electrostatics. PET-MAD's energies favour large dipoles more than r²SCAN's do, so it probably exaggerates differences between layers. The slab's free faces can set its gap. The melt's height is fixed by an assumed volume for each oxide, which the added thickness mostly repeats.", "note": "This is one small glass. Its step scatters from glass to glass by 0.6 to 1.2 V, depending on the layer, so only the mean of many is a prediction. A state's shares are as the DFT code divides it among the atoms, and another division would give other shares.", "zero_of_the_shifts": "The blank only adds HfO₂ to HfO₂, which should shift nothing, yet its vacuum step lies 0.26 ± 0.05 V from that of the stack with no layer, for an unknown cause. So the zero of these shifts is unsure by about that much, and those from the blank were mostly more negative than the measured ones. This layer's mean shift is negative from the blank and positive from the stack with no layer, so the calculation doesn't show which way it moves a threshold.", "threshold_shift_of_all_cells_V": {"mean": -0.031, "standard_error": 0.067, "cells": 126, "mean_from_the_stack_with_no_layer": 0.234}, "r2SCAN": {"vacuum_step_hafnia_less_silica_eV": -1.631, "slab_gap_eV": 3.517, "highest_filled_state_shares": {"O": 0.95, "Si": 0.0, "Hf": 0.05, "In": 0.0, "Ge": 0.0}, "lowest_empty_state_shares": {"O": 0.56, "Si": 0.04, "Hf": 0.04, "In": 0.31, "Ge": 0.05}, "threshold_shift_V": -0.313, "largest_force_left_eV_per_angstrom": 0.09, "dopants": {"Ge": {"effective_coordination_number": 4.36, "oxygen_bond_angstrom": 1.795, "share_of_its_oxygens_on_Si": 0.19, "share_of_its_oxygens_on_Hf": 0.69}, "In": {"effective_coordination_number": 4.64, "oxygen_bond_angstrom": 2.116, "share_of_its_oxygens_on_Si": 0.32, "share_of_its_oxygens_on_Hf": 0.68}}, "Si_O_Si_bridges": 42, "oxygens_on_one_Si": 12, "O_O_bonds": 0}, "structure_from_the_learned_potentials": {"cell_angstrom": [10.5, 10.5, 29.0], "elements": "O O O O O Si Si O Si Si Si Si O O O O O O Si O O O Si O Si Si O Si Si O O O O O O Si O O O O Si O O O O Si Si Si O O O Si Si Si O O O O O O O Si O O O Si O O Si Si O O Hf Hf O Hf Hf O Hf O O O O O Hf O O O O Hf O O Hf Hf Hf Hf Hf O Hf O O Hf Hf O O O O O O O O Hf O O Hf O Hf O O O O O Hf O O Hf O O O O O Hf O O O O Hf O Hf O O O Hf O In O Ge O O O O Ge Ge O O In O In In O Ge O O O O O", "tags": "1110001010101101001111000100110001011100111010110101001111011100011100002121211222111211111221211111222121112222222222212111111221222111211212221111111111111111111111", "positions_angstrom": [[7.218, 0.726, 9.836], [1.07, 7.909, 9.528], [7.954, 7.912, 12.147], [3.056, 2.138, 5.261], [9.836, 2.84, 7.553], [6.588, 8.017, 8.51], [2.086, 0.377, 12.741], [6.633, 6.939, 7.306], [2.66, 8.223, 9.327], [5.746, 5.693, 6.818], [9.288, 2.955, 11.994], [9.728, 3.36, 5.999], [9.36, 9.884, 10.373], [3.166, 1.161, 11.82], [7.892, 8.933, 8.355], [3.138, 3.661, 11.759], [4.562, 0.267, 6.428], [6.863, 2.815, 7.493], [7.872, 6.706, 11.032], [9.656, 1.352, 12.088], [8.057, 2.936, 10.927], [6.771, 7.225, 9.922], [1.737, 2.535, 6.094], [1.404, 1.349, 7.17], [3.181, 6.99, 6.673], [0.425, 6.446, 9.87], [0.522, 5.616, 8.502], [4.098, 9.515, 7.294], [8.304, 7.58, 13.677], [3.066, 9.624, 13.308], [2.936, 9.624, 8.446], [5.341, 8.984, 8.184], [10.031, 4.957, 6.124], [1.106, 10.182, 11.652], [1.696, 6.51, 6.272], [10.413, 0.462, 10.927], [3.231, 8.262, 10.877], [1.866, 5.105, 13.385], [3.284, 7.019, 8.308], [5.412, 4.876, 8.179], [7.202, 10.164, 14.913], [0.429, 1.48, 9.735], [7.416, 5.391, 11.836], [1.871, 3.975, 6.863], [5.95, 0.082, 13.973], [6.883, 3.196, 5.899], [1.705, 4.464, 11.904], [4.055, 2.401, 12.36], [3.531, 8.483, 6.172], [0.242, 3.665, 11.779], [0.426, 2.668, 5.138], [2.896, 8.089, 12.488], [5.512, 3.273, 8.293], [0.095, 1.511, 8.126], [9.384, 6.522, 10.381], [1.49, 5.652, 10.83], [2.973, 4.605, 16.002], [1.407, 7.62, 12.874], [6.562, 4.777, 5.769], [5.688, 2.176, 12.022], [9.666, 6.759, 13.8], [8.401, 10.265, 9.12], [9.449, 0.382, 8.028], [4.343, 6.039, 6.093], [8.344, 2.953, 5.291], [6.693, 2.065, 10.684], [5.59, 2.796, 9.775], [4.022, 7.206, 13.236], [0.892, 5.282, 6.964], [4.426, 1.811, 6.051], [4.299, 2.592, 7.474], [5.72, 2.302, 5.203], [7.495, 1.838, 23.432], [0.475, 8.693, 19.512], [2.242, 0.694, 23.851], [9.19, 5.572, 18.375], [3.994, 1.844, 23.431], [6.993, 6.699, 18.63], [4.348, 10.073, 15.142], [2.239, 5.948, 23.859], [0.491, 3.098, 21.852], [9.242, 8.388, 23.8], [4.037, 6.68, 19.001], [7.262, 1.583, 17.912], [3.973, 2.847, 19.75], [5.746, 0.694, 23.854], [1.977, 9.895, 15.792], [0.429, 10.327, 18.132], [0.488, 4.479, 18.059], [5.339, 5.455, 18.432], [9.323, 1.953, 19.536], [0.489, 5.623, 22.044], [3.99, 7.098, 23.429], [4.449, 3.147, 15.69], [9.242, 9.755, 22.322], [3.943, 6.266, 14.984], [7.332, 2.803, 19.751], [5.762, 4.359, 20.164], [7.123, 7.485, 16.561], [7.964, 9.001, 17.863], [9.24, 5.946, 23.862], [0.491, 1.841, 23.432], [5.743, 9.759, 22.326], [3.972, 2.247, 13.978], [5.742, 5.95, 23.858], [2.154, 9.422, 20.269], [6.227, 9.381, 16.013], [2.249, 1.857, 19.126], [7.494, 0.373, 22.034], [5.741, 3.136, 23.806], [9.243, 3.132, 23.814], [2.241, 9.762, 22.322], [2.238, 8.389, 23.795], [0.491, 8.349, 21.842], [7.492, 7.095, 23.431], [0.491, 0.376, 22.036], [9.241, 4.505, 22.339], [7.501, 3.096, 21.853], [5.738, 8.39, 23.801], [0.23, 4.972, 15.295], [3.992, 8.35, 21.843], [2.286, 4.132, 20.261], [0.534, 3.161, 19.754], [9.503, 7.145, 19.544], [4.06, 1.179, 16.339], [2.147, 0.739, 17.377], [9.431, 2.842, 16.409], [7.496, 8.345, 21.844], [3.991, 5.622, 22.046], [1.465, 2.414, 16.392], [3.995, 0.376, 22.038], [5.742, 4.51, 22.336], [2.244, 3.135, 23.806], [3.971, 8.184, 15.854], [7.588, 4.118, 18.067], [1.282, 7.716, 17.942], [0.49, 7.097, 23.428], [9.324, 4.382, 20.172], [7.623, 8.307, 19.734], [9.24, 0.689, 23.852], [9.18, 9.646, 20.153], [7.494, 5.622, 22.045], [2.239, 4.508, 22.335], [3.994, 3.098, 21.849], [8.926, 0.343, 18.211], [5.499, 6.182, 16.5], [1.245, 4.165, 16.416], [4.966, 4.672, 14.261], [5.881, 9.254, 20.128], [4.499, 3.613, 17.908], [8.79, 6.497, 16.703], [2.306, 8.374, 16.666], [7.74, 2.795, 16.727], [7.16, 6.71, 14.496], [8.211, 0.836, 15.4], [9.993, 1.852, 14.664], [3.275, 9.552, 17.875], [6.993, 4.673, 13.723], [3.979, 8.616, 19.622], [5.64, 1.796, 19.97], [0.828, 6.363, 14.14], [8.718, 3.3, 13.488], [1.939, 6.984, 15.428], [8.276, 8.974, 14.522], [1.246, 1.205, 13.826], [6.532, 3.271, 15.573]]}, "structure_after_r2SCAN": {"cell_angstrom": [10.5, 10.5, 29.0], "elements": "O O O O O Si Si O Si Si Si Si O O O O O O Si O O O Si O Si Si O Si Si O O O O O O Si O O O O Si O O O O Si Si Si O O O Si Si Si O O O O O O O Si O O O Si O O Si Si O O Hf Hf O Hf Hf O Hf O O O O O Hf O O O O Hf O O Hf Hf Hf Hf Hf O Hf O O Hf Hf O O O O O O O O Hf O O Hf O Hf O O O O O Hf O O Hf O O O O O Hf O O O O Hf O Hf O O O Hf O In O Ge O O O O Ge Ge O O In O In In O Ge O O O O O", "tags": "1110001010101101001111000100110001011100111010110101001111011100011100002121211222111211111221211111222121112222222222212111111221222111211212221111111111111111111111", "positions_angstrom": [[7.336, 0.69, 9.881], [1.146, 7.919, 9.582], [8.122, 7.859, 12.1], [3.056, 2.138, 5.261], [9.836, 2.84, 7.553], [6.588, 8.017, 8.51], [2.448, 0.355, 12.563], [6.633, 6.939, 7.306], [2.723, 8.224, 9.323], [5.746, 5.693, 6.818], [9.574, 2.909, 11.855], [9.728, 3.36, 5.999], [9.509, 9.838, 10.351], [3.537, 1.156, 11.669], [7.892, 8.933, 8.355], [3.408, 3.649, 11.6], [4.562, 0.267, 6.428], [6.863, 2.815, 7.493], [7.958, 6.681, 10.964], [9.89, 1.289, 12.071], [8.339, 2.898, 10.788], [6.818, 7.233, 9.917], [1.737, 2.535, 6.094], [1.404, 1.349, 7.17], [3.181, 6.99, 6.673], [0.518, 6.442, 9.867], [0.522, 5.616, 8.502], [4.098, 9.515, 7.294], [8.659, 7.467, 13.556], [3.43, 9.614, 13.14], [2.936, 9.624, 8.446], [5.341, 8.984, 8.184], [10.031, 4.957, 6.124], [1.4, 10.191, 11.502], [1.696, 6.51, 6.272], [10.604, 0.391, 10.877], [3.458, 8.24, 10.781], [2.188, 5.07, 13.246], [3.284, 7.019, 8.308], [5.412, 4.876, 8.179], [7.592, 10.094, 14.758], [0.5, 1.472, 9.706], [7.502, 5.338, 11.697], [1.871, 3.975, 6.863], [6.338, -0.026, 13.803], [6.883, 3.196, 5.899], [1.969, 4.432, 11.778], [4.341, 2.434, 12.265], [3.531, 8.483, 6.172], [0.551, 3.559, 11.648], [0.426, 2.668, 5.138], [3.241, 8.073, 12.4], [5.512, 3.273, 8.293], [0.095, 1.511, 8.126], [9.476, 6.51, 10.345], [1.634, 5.643, 10.76], [3.397, 4.631, 15.889], [1.76, 7.625, 12.816], [6.562, 4.777, 5.769], [6.006, 2.274, 12.02], [10.039, 6.68, 13.538], [8.475, 10.22, 9.142], [9.449, 0.382, 8.028], [4.343, 6.039, 6.093], [8.344, 2.953, 5.291], [6.907, 2.097, 10.632], [5.727, 2.774, 9.762], [4.386, 7.176, 13.092], [0.892, 5.282, 6.964], [4.426, 1.811, 6.051], [4.299, 2.592, 7.474], [5.72, 2.302, 5.203], [8.082, 1.879, 23.243], [1.033, 8.713, 19.373], [2.829, 0.735, 23.662], [9.715, 5.625, 18.206], [4.581, 1.886, 23.242], [7.568, 6.704, 18.466], [4.765, 10.049, 15.041], [2.826, 5.989, 23.67], [1.078, 3.139, 21.664], [9.829, 8.428, 23.611], [4.637, 6.714, 18.907], [7.797, 1.591, 17.753], [4.516, 2.867, 19.571], [6.334, 0.735, 23.665], [2.461, 9.9, 15.632], [0.966, 10.309, 17.964], [0.978, 4.485, 17.878], [5.892, 5.487, 18.265], [9.894, 1.985, 19.338], [1.076, 5.664, 21.855], [4.577, 7.139, 23.24], [4.848, 3.142, 15.582], [9.83, 9.796, 22.133], [4.363, 6.253, 14.851], [7.88, 2.824, 19.579], [6.359, 4.38, 19.978], [7.645, 7.505, 16.384], [8.504, 9.033, 17.683], [9.827, 5.987, 23.673], [1.078, 1.882, 23.243], [6.33, 9.8, 22.137], [4.247, 2.267, 13.875], [6.329, 5.991, 23.669], [2.732, 9.48, 20.071], [6.634, 9.395, 15.925], [2.796, 1.869, 18.965], [8.081, 0.414, 21.845], [6.328, 3.177, 23.617], [9.83, 3.174, 23.625], [2.828, 9.802, 22.134], [2.826, 8.43, 23.606], [1.078, 8.39, 21.653], [8.079, 7.136, 23.242], [1.078, 0.417, 21.847], [9.828, 4.546, 22.15], [8.088, 3.136, 21.664], [6.325, 8.431, 23.612], [0.615, 4.963, 15.172], [4.58, 8.391, 21.654], [2.855, 4.162, 20.066], [1.088, 3.194, 19.572], [10.052, 7.18, 19.388], [4.542, 1.186, 16.211], [2.656, 0.749, 17.23], [9.903, 2.739, 16.187], [8.084, 8.386, 21.655], [4.578, 5.663, 21.857], [1.988, 2.418, 16.263], [4.582, 0.417, 21.849], [6.329, 4.551, 22.147], [2.831, 3.176, 23.617], [4.413, 8.15, 15.677], [8.132, 4.141, 17.868], [1.847, 7.703, 17.835], [1.077, 7.138, 23.239], [9.886, 4.422, 19.994], [8.192, 8.336, 19.548], [9.828, 0.73, 23.663], [9.744, 9.683, 19.974], [8.081, 5.663, 21.856], [2.826, 4.549, 22.146], [4.581, 3.139, 21.66], [9.477, 0.37, 18.018], [5.979, 6.218, 16.36], [1.684, 4.152, 16.238], [5.336, 4.636, 14.156], [6.457, 9.295, 19.945], [5.019, 3.647, 17.741], [9.348, 6.579, 16.548], [2.771, 8.368, 16.503], [8.217, 2.818, 16.565], [7.587, 6.565, 14.406], [8.627, 0.756, 15.156], [10.338, 1.756, 14.415], [3.835, 9.564, 17.65], [7.326, 4.567, 13.587], [4.551, 8.68, 19.42], [6.192, 1.826, 19.802], [1.194, 6.344, 14.025], [9.053, 3.309, 13.342], [2.342, 6.974, 15.297], [8.628, 8.815, 14.492], [1.636, 1.19, 13.661], [6.955, 3.224, 15.438]]}, "run_times": ["melt and quench of 2 cells with the learned potential PET-MAD, 64 runs (166 atoms): 2,093 to 8,731 s each on 4 vCPUs (AMD EPYC, Intel Xeon).", "r²SCAN relaxation, 128 runs (166 atoms): 123 to 1,197 s each on 16 vCPUs (AMD EPYC, Intel Xeon).", "HSE06 single point, 4 runs (166 atoms): 577 to 977 s each on 16 vCPUs (AMD EPYC, Intel Xeon)."]}